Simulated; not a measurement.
{"formula": "Ag", "space_group": "Fm-3m", "property": "the elastic constants, and the bulk, shear and Young's moduli", "method": {"name": "small strains, starting from the crystal as relaxed in r²SCAN+rVV10", "program": "our DFT code", "run_in": "r²SCAN+rVV10", "as_run": ["Our DFT code strained the relaxed crystal, in r²SCAN+rVV10."], "in_general": "The cell is strained slightly along each independent direction, its atoms are relaxed, and the elastic constants are read from the stresses, in the ground state's own method and magnetic order. The moduli are Hill's means for a dense polycrystal at 0 K. They say how a perfect crystal gives at first, and nothing of when it yields or breaks. Our DFT code, VASP or ABINIT gives the forces and stresses, and our own scripts fit the constants to them. Outside our DFT code they also relax the atoms, and they correct VASP's stress for its cutoff."}, "notes": ["Our DFT code strained the relaxed crystal, in r²SCAN+rVV10."], "structure": {"cell": {"a": 4.077}, "sites": [["Ag", "4a", 0, 0, 0]], "relaxed_in": "r²SCAN+rVV10", "starting_structure": "a measured one from the Crystallography Open Database"}, "values": {"bulk_modulus_in_GPa": 113, "shear_modulus_in_GPa": 32, "Young's_modulus_in_GPa": 89}, "notes_on_the_results": {"notes": ["Elastic constants in GPa (atoms relaxed under strains of about 2%): C₁₁ = 136, C₁₂ = 102, C₄₄ = 50.0.", "A polycrystal, by Hill's mean: bulk modulus 113 GPa, shear modulus 32.5 GPa, Young's modulus 88.9 GPa, Poisson's ratio 0.37."]}, "run_times": {"this_calculation": ["Our DFT code, r²SCAN+rVV10 relaxation in a fixed cell for the elastic constants, 2 runs (1 atom, 28×28×28 k-mesh, 1 step): 6 s each on 16 vCPUs (AMD EPYC)."]}}